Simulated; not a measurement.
{"formula": "MgHf4Zr5", "space_group": "P4/mmm", "property": "orbital make-up of the electronic states", "method": {"name": "r²SCAN, with Löwdin's projections of the states", "program": "our DFT code", "known_error": "In our tests on 61 crystals, our DFT code and VASP agreed within 0.05 eV on a centre and 1 point on a share nine times in ten, but another choice of orbitals often changes a share by 10 to 60% of itself, and typically moves a centre by 0.1 eV, or by 0.3 for an early metal's d and 0.7 for a metal's p."}, "notes": ["Our DFT code projects the states on free atoms' orbitals, made orthogonal by Löwdin's method, and our own script averages over energy, so counts and shares are approximate.", "A shell's centre is the mean energy of the middle 80% of its filled states, over all its element's atoms, and its marks are the means around their 10% and 90% points. Its count includes its share of the bonds, so a formally empty shell has one too.", "Energies are from the Fermi level, and states are counted down to −17 eV. A shell may have gaps between its marks, so its centre is a mean and needn't be a level. Weight in a distant band can pull a mark far out, and the centre too.", "Densities of states are of both spins, and are converged to about 5%, except beside narrow peaks and in dips. Those at the Fermi level are averaged over about 0.1 eV, so beside a steep edge they take in its tail.", "The rest of the states lies in shells that aren't named, such as most elements' outer s, or in no orbital, as between the atoms. Most metals' empty p shells aren't projected on, so their neighbours' counts and shares take in part of that weight.", "These states are calculated without spin–orbit coupling, which would split Hf 5d."], "structure": {"cell": {"a": 3.172, "c": 22.815}, "sites": [["Mg", "1a", 0, 0, 0], ["Hf", "2g", 0, 0, 0.2015], ["Hf", "2g", 0, 0, 0.401], ["Zr", "1d", 0.5, 0.5, 0.5], ["Zr", "2h", 0.5, 0.5, 0.1059], ["Zr", "2h", 0.5, 0.5, 0.3016]], "relaxed_in": "r²SCAN", "starting_structure": "a calculated one from the Alexandria database"}, "values": {"filled_shells": {"Hf 5d": {"electrons_per_atom": 3.0, "centre_eV": -1.51, "lower_mark_eV": -2.9, "upper_mark_eV": -0.3}, "Zr 4d": {"electrons_per_atom": 3.2, "centre_eV": -1.41, "lower_mark_eV": -3.0, "upper_mark_eV": -0.3}}, "states_at_the_fermi_level_per_eV_per_atom": 1.16, "mean_states_per_eV_per_atom_in_ranges_from_the_fermi_level": {"−1.5 to 0 eV": 1.13, "−0.3 to 0 eV": 1.24, "0 to 0.3 eV": 1.2, "0 to 1.5 eV": 1.15}, "shares_at_the_fermi_level_percent": {"Zr 4d": 50, "Hf 5d": 31, "the rest": 20}, "states_at_the_fermi_level_per_eV_per_atom_of_its_element": {"Hf 5d": 0.89, "Zr 4d": 1.15}}, "ground_state": {"method": "r²SCAN", "program": "our DFT code", "energy_above_hull_meV_per_atom": 73, "magnetic_order": "none"}, "notes_on_the_results": {"notes": ["Within 1.5 eV of the Fermi level the density of states, per eV and atom and averaged over about 0.1 eV, is highest (1.27) at −0.20 eV. Within 1.5 eV of the Fermi level it is lowest (1.03) at −0.55 eV."]}, "run_times": {"this_property": ["Our DFT code, r²SCAN single point with density of states (10 atoms, 363 k-points, 1,323-point k-mesh for the density of states): 20 s on 16 vCPUs (AMD EPYC)."]}}